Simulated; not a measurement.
{"formula": "RbNaS", "space_group": "P4/nmm", "property": "doping limits", "method": {"name": "r²SCAN+rVV10 supercells of the charged native defects, at one k-point, corrected for their size, and set against HSE06's band edges", "program": "VASP 6.6.1, with our DFT code for the band edges and the permittivity, and pydefect 0.10.1 for the correction", "known_error": "Where two crystals' limits differed by 0.75 eV or more, the one with the lower value had reached the higher measured carrier density in 26 of 26 p-type pairs, mostly against three oxides, and 36 of 47 n-type ones, and in wide gaps the limits can be too hopeful by 0.7 eV or more."}, "notes": ["The limits are from vacancies of Rb, Na and S; interstitial Rb, Na and S; the antisites S on Rb, S on Na, Rb on S and Na on S. Net charges are in brackets, with any spin. With its electrons paired, each is taken at its usual charges, or, if it has none, at growing charges of both signs, up to one that is too great for it, and beyond 4 only as far as its ions' full charges lead. Unpaired electrons are tried where one of those states has a level for them. A listed state needn't be the defect's stable one anywhere in the gap, and at a high charge may include carriers that the host traps beside it. The supercell has 48 atoms, and its images lie 12.0 Å apart. There, at one mean-value k-point, away from Γ, VASP relaxed 55 defect structures with PBEsol, and then, with r²SCAN+rVV10, each defect's best at each charge that it held. A relaxation stops, often at its first step in the second functional, once it is predicted to gain under 4 meV more in the first or 8 meV in the second, and that gain is counted. One that runs out of steps may have up to 50 meV left. The size correction (after Kumagai and Oba) uses a static permittivity of 6.9 to 7.6 by axis.", "A limit is the Fermi level at which the first of these native defects costs nothing, and says nothing of whether a dopant dissolves or is shallow.", "The remaining notes are on the crystal's structure and ground state.", "The gap in r²SCAN+rVV10 is typically 20 to 30% too narrow, by our tests."], "caution": "Some of these results are doubtful; see the notes after them.", "values": {"host_band_gap_eV": 3.46, "p_type_limit_above_valence_band_eV": -0.16, "n_type_limit_below_conduction_band_eV": -0.23, "growth_for_these_limits": "the best for each doping", "are_only_lower_bounds": true}, "structure": {"origin_choice": 2, "cell": {"a": 4.664, "c": 7.508}, "sites": [["Rb", "2c", 0.25, 0.25, 0.3509], ["Na", "2a", 0.75, 0.25, 0], ["S", "2c", 0.25, 0.25, 0.7943]], "relaxed_in": "r²SCAN+rVV10", "starting_structure": "a measured one from the Crystallography Open Database"}, "ground_state": {"method": "r²SCAN+rVV10", "program": "our DFT code", "energy_above_hull_meV_per_atom": 0, "magnetic_order": "none"}, "notes_on_the_results": {"notes": ["Aligned by the mean electrostatic potential, HSE06's valence-band top lies 0.41 eV below r²SCAN+rVV10's, and its conduction-band bottom 0.08 eV above r²SCAN+rVV10's, whose gap is 2.98 eV with the supercell's settings. The chemical potentials are bounded by the crystal's competing phases, calculated in our DFT code with r²SCAN+rVV10 at 0 K. Any lower form of its own formula is ignored.", "p-type limit: −0.16 eV, counted from the valence-band top into the gap, and so inside the band. Only with the Fermi level there would interstitial Na (+) cost nothing. In a gap this wide, the error in that edge leaves it open whether p-type doping is hindered. This is in the growth that favours p-type doping most, with chemical potentials, counted from the elements at 0 K, of −1.74 eV for Rb, −1.68 eV for Na and −0.47 eV for S, in equilibrium with solid Rb₂S₃ from the Materials Project and solid Rb₂S₂ from the Materials Project.", "In that growth, with the Fermi level at the valence-band top, the formation energies, in the order in which the donors would pin it, are 0.16 eV for interstitial Na (+), 0.60 eV for the S vacancy (2+), 0.72 eV for S on Na (2+, spin 1/2), 1.16 eV for S on Na (3+), 1.64 eV for Na on S (3+), 0.75 eV for interstitial Rb (+), 0.80 eV for S on Rb (+), 2.44 eV for Rb on S (3+), 0.82 eV for S on Na (+), 2.54 eV for Na on S (2+, spin 1/2), 2.85 eV for Rb on S (2+, spin 1/2), 1.77 eV for the S vacancy (+, spin 1/2), 4.34 eV for Na on S (+) and 4.92 eV for Rb on S (+). Where a defect costs more at a greater charge, by these energies it never takes that charge with the Fermi level in the gap. Interstitial Na (+) has 4 S at 2.97 Å and 4 Rb at 3.01 Å.", "n-type limit: −0.23 eV, counted from the conduction-band bottom into the gap, and so inside the band. Only with the Fermi level there would the Rb vacancy (−) cost nothing. In a gap this wide, the error in that edge leaves it open whether n-type doping is hindered. This is in the growth that favours n-type doping most, with chemical potentials, counted from the elements at 0 K, of 0.00 eV for Rb, 0.00 eV for Na and −3.89 eV for S, in equilibrium with elemental Na and elemental Rb.", "In that growth, with the Fermi level at the conduction-band bottom, the formation energies, in the order in which the acceptors would pin it, are 0.23 eV for the Rb vacancy (−), 0.35 eV for the Na vacancy (−), 2.41 eV for S on Rb (3−), 4.55 eV for S on Na (3−), 3.49 eV for S on Rb (2−, spin 1/2), 4.04 eV for interstitial S (2−), 4.68 eV for S on Na (2−, spin 1/2), 2.78 eV for Na on S (−, spin 1), 4.09 eV for S on Rb (−), 4.35 eV for S on Na (−) and 4.35 eV for interstitial S (−, spin 1/2). Where a defect costs more at a greater charge, by these energies it never takes that charge with the Fermi level in the gap. Around the Rb vacancy (−), its 5 nearest S (at first 3.33 to 3.47 Å away) move about 0.15 Å outwards, its 4 nearest Na (at first 3.52 Å away) move about 0.15 Å inwards, and its 4 nearest Rb (at first 3.99 Å away) move about 0.25 Å inwards.", "HSE06 often falls short in a gap this wide. DD-RSH-CAM, a hybrid whose exact exchange follows the crystal's screening in r²SCAN, puts the band edges 4.8 eV apart, by our DFT code and without spin–orbit coupling. With its edges in place of HSE06's, the same defects would give a p-type limit of 0.68 eV and an n-type limit of 0.24 eV. In our tests on four oxides and nitrides, published n-type limits lay within about 0.2 eV of DD-RSH-CAM's, and three p-type ones between the two hybrids'.", "S on Rb (3+) and S on Rb (2+) are left out, since each doesn't hold that charge here, and takes electrons from the valence band or from distant atoms. The S vacancy (2−), the S vacancy (−), Rb on S (−), Na on S (3−) and Na on S (2−) are left out, since each doesn't hold that charge here, and gives electrons to the conduction band or to distant atoms. Whether a defect holds a charge was tested only in PBEsol or r²SCAN, so a state that is left out might be held with the Fermi level between r²SCAN's band edge and HSE06's. Both limits lie beyond r²SCAN's own band edges, so such a state could pin the Fermi level sooner. A hole or an electron in a wide orbital that is made of a band's own states is taken to move with that band's edge from r²SCAN to HSE06. The formation energies above include that change, which is 0.08 eV for Na on S (−, spin 1).", "A self-trapped hole in the perfect crystal, which isn't counted here, costs nothing with the Fermi level 0.19 eV above the valence-band top, so by this method it pins the Fermi level there first.", "The remaining notes are on the crystal's structure and ground state.", "Learned potentials relaxed some other structures of this formula and put them higher, and DFT didn't calculate them, so one may still be lower."]}, "run_times": {"this_property": ["Our DFT code, r²SCAN single point, 2 runs (6 atoms): 6 s (75 k-points) and 9 s (256 k-points) on 4 vCPUs (AMD EPYC).", "Our DFT code, r²SCAN single point with band energies, 3 runs (6 atoms, 75 k-points): from 4 s (bands at 5 k-points) to 10 s (bands at 63 k-points) on 4 vCPUs (AMD EPYC), summing to 22 s.", "Our DFT code, HSE06 single point (6 atoms, 32 k-points): 8 s on 16 vCPUs (Intel Xeon).", "Our DFT code, r²SCAN single point with band energies (6 atoms, 128 k-points, bands at 4 k-points): 5 s on 4 vCPUs (Intel Xeon).", "Our DFT code, r²SCAN DFPT Γ-point phonons, permittivity and Born charges with their ground state (6 atoms, 75 k-points, further k-points of its own for the field's response): 22 s on 4 vCPUs (Intel Xeon).", "pydefect, finite-size charge corrections, 81 runs: 2 to 4 s each on 4 vCPUs, summing to 3.3 min.", "Our DFT code, r²SCAN DFPT permittivity and Born charges with their ground state (6 atoms, 75 k-points, further k-points of its own for the field's response): 13 s on 4 vCPUs (AMD EPYC).", "Our DFT code, RPA@r²SCAN dielectric matrix at one q-point with its ground state (6 atoms, 4 k-points, 681 empty bands, 150 eV screening cutoff): 18 s on 16 vCPUs (Intel Xeon).", "Our DFT code, DD-RSH-CAM single point (6 atoms, 75 k-points): 19 s on 16 vCPUs (Intel Xeon).", "Our DFT code, DD-RSH-CAM's screened stand-in single point with band energies (6 atoms, 75 k-points, bands at 1 k-point): 25 s on 16 vCPUs (Intel Xeon).", "Its runs, timed or not, include those on the perfect crystal, and any on an element, but not those behind its hull of competing phases."]}}